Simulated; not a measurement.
{"formula": "Zr3Au", "space_group": "Pm-3n", "property": "relaxed structure and ground state", "method": {"name": "r²SCAN-L", "program": "VASP 6.6.1", "in_general": "The crystal is relaxed with density functional theory in VASP, a plane-wave PAW code, using r²SCAN-L, a meta-GGA functional that takes the density's Laplacian in place of the orbitals' kinetic energy, with spin. DFT starts from a learned potential's guess (PET-MAD or PET-OMat) where that lies near the starting structure, and from the starting structure too where the guess goes far. A few collinear magnetic orders are tried wherever a moment survives, and the relaxation keeps the starting symmetry unless such an order lowers it. All this is at 0 K, for perfectly ordered crystals, without zero-point energy, spin–orbit coupling, a Hubbard U or long-range dispersion forces. VASP gives the energies, forces and stresses, and our own optimiser moves the atoms and the cell, with the stress corrected for the finite cutoff. With moments it converges badly in VASP at these settings. In our tests on 16 small magnets a tenth of its runs failed, and only four crystals had a result after four or more hours on 16 CPUs. Four elements that it doesn't take here converged in it to energies that seem too low by over 0.1 eV per atom, and a compound could do the same.", "caveats": ["In our tests this functional took one or more elements, which it isn't run on, to energies that seem too low by over 0.1 eV per atom. A compound could do the same."]}, "structure": {"cell": {"a": 5.524}, "sites": [["Zr", "6c", 0.25, 0, 0.5], ["Au", "2a", 0, 0, 0]], "relaxed_in": "r²SCAN-L", "starting_structure": "a measured one from the Crystallography Open Database", "before_relaxation": {"space_group": "Pm-3n", "cell": {"a": 5.486}, "sites": [["Zr", "6c", 0.25, 0, 0.5], ["Au", "2a", 0, 0, 0]]}}, "values": {"volume_Å3_per_atom": 21.08, "density_g_per_cm3": 9.27, "formation_energy_eV_per_atom": -0.309, "band_gap_eV": 0.0, "magnetic_order": "none"}, "measured": ["Measured at an unlisted temperature: a = 5.486 Å (Zeitschrift für Metallkunde 53, 433, 1962; COD 1510331). The relaxed volume is 2.1% larger."], "notes_on_the_results": {"notes": ["Relaxed Zr₃Au: space group Pm-3n, 8 atoms in the primitive cell, 21.08 Å³ per atom, 9.27 g/cm³", "Neighbours: Zr has 10 Zr (2 at 2.76 and 8 at 3.38 Å) and 4 Au at 3.09 Å. Au has 12 Zr at 3.09 Å [icosahedron].", "Formation energy: −0.309 eV per atom, from hcp Zr (space group P6_3/mmc) and fcc Au (space group Fm-3m).", "Magnetism: no moments. No lower state came from starting with parallel or opposed spins. The relaxation ended with a net 0.06 μB in its cell of 8 atoms, which counts as only a trace, so the final run had no spin.", "Band gap (r²SCAN-L): none, so it is a metal. The density of states at the Fermi level, averaged over about 0.1 eV, is 1.04 per eV per atom."]}, "run_times": {"this_calculation": ["VASP, r²SCAN-L single point, 6 runs (8 atoms): from 3.5 min (128 k-points, light settings) to 50 min (32 k-points, spin-polarised, light settings) on 4 vCPUs (AMD EPYC), summing to 94 min.", "VASP, r²SCAN-L single point, 2 runs (16 atoms, 64 k-points, spin-polarised, light settings): 54 to 72 min each on 16 vCPUs (AMD EPYC).", "The learned potential PET-OMat, finite-difference Hessian to precondition DFT's relaxation, 3 runs (8 atoms): 10 to 11 s each on 4 vCPUs (AMD EPYC), summing to 32 s.", "VASP, r²SCAN-L relaxation, 3 runs (8 atoms, 3 steps): from 4.6 min (256 k-points) to 29 min (128 k-points, spin-polarised) on 16 vCPUs (AMD EPYC), summing to 56 min.", "VASP, r²SCAN-L single point, with its SCF unconverged, 2 runs (16 atoms, 4×4×4 k-mesh, spin-polarised, light settings): 77 to 98 min each on 16 vCPUs (AMD EPYC).", "VASP, check of an input that wasn't run, unfinished: 2 s on 16 vCPUs (AMD EPYC).", "VASP, r²SCAN-L single point with band energies (8 atoms, 256 k-points, bands at 48 k-points): 6.2 min on 4 vCPUs (AMD EPYC).", "Together these used 102 vCPU-hours."]}}